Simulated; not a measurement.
{"formula": "Sr3LaMn2O8", "space_group": "Amm2", "property": "magnetic ground state among collinear orders", "method": {"name": "r²SCAN+U (U = 1.7 eV on Mn)", "program": "dft", "known_error": "On oxides and halides with a U in our tests, it told rightly whether a magnet has a net moment or is an antiferromagnet in 158 of 184, missed measured ordered moments by 0.3 μB on average, and gave an order to 10 of 11 that really have none. Its competing phases and elements may have used any of our builds. Put on one zero, their energies agreed within 0.13 meV per atom in nine of ten, but about one magnetic run in fifty ended in another state."}, "notes": ["The moments are spins alone, and a site's is that within a sphere whose radius is about 0.4 of its atom's shortest bond.", "A label such as Mn1 counts that element's sites, in the structure's order.", "The polarisation is averaged over about 0.1 eV."], "caution": "Some of these results are doubtful; see the notes after them.", "structure": {"cell": {"a": 5.479, "b": 5.481, "c": 12.339}, "sites": [["Sr", "2a", 0, 0, 0], ["Sr", "2a", 0, 0, 0.2839], ["Sr", "2b", 0.5, 0, 0.4972], ["La", "2b", 0.5, 0, 0.7806], ["Mn", "2a", 0, 0, 0.6388], ["Mn", "2b", 0.5, 0, 0.1394], ["O", "2a", 0, 0, 0.4832], ["O", "2a", 0, 0, 0.8002], ["O", "2b", 0.5, 0, 0.2986], ["O", "2b", 0.5, 0, 0.9754], ["O", "8f", 0.2545, 0.247, 0.643]], "relaxed_in": "r²SCAN+U (U = 1.7 eV on Mn)", "starting_structure": "a calculated one from the Materials Project"}, "values": {"magnetic_order": "ferromagnetic", "kind_of_order_is_decided_in_this_method": false, "net_moment_μB_per_formula_unit": 7.0, "magnetisation_T": 0.44, "site_moments_μB": {"Mn1": 3.07, "Mn2": 3.09, "O3": -0.04}, "spin_polarisation_at_fermi_level_percent": 100, "whole_band_gap_of_the_insulating_spin_eV": 3.35, "list_of_orders": [{"order": "parallel spins", "energy_meV_per_magnetic_atom": 0}, {"order": "spins opposed in none of the Mn1–Mn2 pairs at 3.87 Å, none of the Mn1–Mn1 pairs at 5.48 Å and all of the Mn1–Mn2 pairs at 6.75 Å", "energy_meV_per_magnetic_atom": 1.3}, {"order": "spins opposed in 1/4 of the Mn1–Mn2 pairs at 3.87 Å, half of the Mn1–Mn1 pairs at 5.48 Å and 3/4 of the Mn1–Mn2 pairs at 6.75 Å", "energy_meV_per_magnetic_atom": 67}, {"order": "spins opposed in all of the Mn1–Mn2 pairs at 3.87 Å, none of the Mn1–Mn1 pairs at 5.48 Å and all of the Mn1–Mn2 pairs at 6.75 Å", "energy_meV_per_magnetic_atom": 287}]}, "ground_state": {"method": "r²SCAN+U", "program": "dft", "energy_above_hull_meV_per_atom": 0}, "notes_on_the_results": {"notes": ["By their coarse meshes of k-points, the list's energies can be several meV off.", "The magnetic order is undecided, since the lowest states are too close to rank with confidence. One of them has opposed spins and no net moment, and the values are for another. The pairs that O bridges at over 140° are Mn–O–Mn at 3.87 Å (177°).", "This is the lowest state found from ten collinear starts. The list's distances and energies, per Mn, are from rougher runs with fewer k-points, on the structure relaxed from parallel spins. The list leaves out further states, from +102 up.", "The electrons with a U may settle in several states, and this is the lowest that a search found in this cell.", "It is a half-metal, with its gap in the minority spin.", "The crystal comes out as a metal with its U, which suits insulators: a U favours moments, and an order of charges or orbitals that would open a gap can be missed."]}}